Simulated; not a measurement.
{"formula": "Hf4Zr3In", "space_group": "Immm", "property": "electric field gradients and quadrupole couplings", "method": {"name": "r²SCAN", "program": "dft", "known_error": "In our tests on 74 crystals, 83 quadrupole couplings of various elements lay typically 10% from the measured ones, and within 25% four times in five, though small ones can be far off."}, "notes": ["The gradients are for atoms at rest. Vzz is the tensor's principal value of largest size. A coupling is the size of eQVzz/h, for the isotope's tabulated quadrupole moment Q (Stone, IAEA, INDC(NDS)-0833, 2021). A site's number counts its element's sites in the structure's order.", "Spin–orbit coupling is left out, which can move the gradients at and beside Hf and In. In our tests it moved some heavy elements' by next to nothing, and Bi's in Bi₂Se₃ by over half."], "structure": {"cell": {"a": 4.426, "b": 4.447, "c": 18.28}, "sites": [["Hf", "4i", 0, 0, 0.2509], ["Hf", "4j", 0.5, 0, 0.1276], ["Zr", "2a", 0, 0, 0], ["Zr", "4j", 0.5, 0, 0.3732], ["In", "2c", 0.5, 0.5, 0]], "relaxed_in": "r²SCAN", "starting_structure": "a calculated one from the Alexandria database"}, "values": {"sites": {"Hf1": {"Vzz_1e21_V_per_m2": -5.82, "asymmetry": 0.33, "isotope": "177Hf", "quadrupole_coupling_size_MHz": 474, "highest_NQR_line_MHz": 101}, "Hf2": {"Vzz_1e21_V_per_m2": -2.74, "asymmetry": 0.58, "isotope": "177Hf", "quadrupole_coupling_size_MHz": 223, "highest_NQR_line_MHz": 46.2}, "Zr1": {"Vzz_1e21_V_per_m2": -3.88, "asymmetry": 0.15, "isotope": "91Zr", "quadrupole_coupling_size_MHz": 16.5, "highest_NQR_line_MHz": 4.93}, "Zr2": {"Vzz_1e21_V_per_m2": 1.28, "asymmetry": 0.43, "isotope": "91Zr", "quadrupole_coupling_size_MHz": 5.45, "highest_NQR_line_MHz": 1.58}, "In": {"Vzz_1e21_V_per_m2": 4.83, "asymmetry": 0.3, "Vzz_axis": "along c", "isotope": "115In", "quadrupole_coupling_size_MHz": 90.1, "highest_NQR_line_MHz": 14.9}}}, "ground_state": {"method": "r²SCAN", "program": "dft", "energy_above_hull_meV_per_atom": 48, "magnetic_order": "none"}, "notes_on_the_results": {"notes": ["By Löwdin's projections, In's p orbital along the axis of Vzz holds 0.88 electrons, and the two across it 0.93 each on average. These counts move charge from anions to cations, so they compare only between sites with like neighbours, and to about 0.03 electron. In our tests an imbalance of under 0.2 electron followed the gradient poorly.", "At Hf1, Hf2, Zr1 and Zr2, a coarser mesh of k-points may change the gradient by up to a quarter, or by 0.04 × 10²¹ V/m² where it is small."]}, "run_times": {"this_property": ["r²SCAN single point with electric field gradients, 2 runs (8 atoms): 21 s (1,125 k-points) and 35 s (2,352 k-points) on 16 vCPUs (AMD EPYC).", "r²SCAN single point (8 atoms, 512 k-points): 50 s on 4 vCPUs (AMD EPYC).", "Together these used 18 vCPU-minutes."]}}